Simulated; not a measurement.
{"formula": "Hf6Zn6N", "space_group": "Fd-3m", "property": "electric field gradients and quadrupole couplings", "method": {"name": "r²SCAN", "program": "dft", "known_error": "In our tests on 74 crystals, none a known magnet or with a U, 83 quadrupole couplings lay typically 10% from the measured ones, but small ones can be far off, and in four salts with nearly degenerate d orbitals Fe's Mössbauer splittings were mostly 1.6 to 3 times too large."}, "notes": ["The gradients are for atoms at rest. Vzz is the tensor's principal value of largest size. A coupling is the size of eQVzz/h, for the isotope's tabulated quadrupole moment Q (Stone, IAEA, INDC(NDS)-0833, 2021). A site's number counts its element's sites in the structure's order.", "Spin–orbit coupling is left out, which can move the gradients at and beside Hf. In our tests it moved some heavy elements' by next to nothing, and Bi's in Bi₂Se₃ by over half.", "The gradients are those of the magnetic state, whose order, uneven filling of the orbitals or slight distortion can give a site a gradient or an asymmetry that the structure's symmetry forbids. Where it makes a site's atoms differ, the largest is given. An NQR line leaves out the hyperfine field of that order, which would split it."], "caution": "Some of these results are doubtful; see the notes after them.", "values": {"sites": {"Hf": {"Vzz_1e21_V_per_m2": 11.9, "asymmetry": 0.14, "isotope": "177Hf", "quadrupole_coupling_size_MHz": 966, "highest_NQR_line_MHz": 207}, "Zn1": {"Vzz_1e21_V_per_m2": 2.78, "asymmetry": 0.0, "Vzz_axis": "along ⟨111⟩", "isotope": "67Zn", "quadrupole_coupling_size_MHz": 8.21, "highest_NQR_line_MHz": 2.46}, "Zn2": {"Vzz_1e21_V_per_m2": 0.74, "asymmetry": 0.0, "Vzz_axis": "along ⟨111⟩", "isotope": "67Zn", "quadrupole_coupling_size_MHz": 2.18, "highest_NQR_line_MHz": 0.654}, "N": {"Vzz_1e21_V_per_m2": 0.0}}}, "structure": {"origin_choice": 2, "cell": {"a": 11.902}, "sites": [["Hf", "48f", 0.4347, 0.125, 0.125], ["Zn", "16c", 0, 0, 0], ["Zn", "32e", 0.2065, 0.2065, 0.2065], ["N", "8b", 0.375, 0.375, 0.375]], "relaxed_in": "r²SCAN", "starting_structure": "a calculated one from the Materials Project"}, "ground_state": {"method": "r²SCAN", "program": "dft", "energy_above_hull_meV_per_atom": 0, "magnetic_order": "ferromagnetic", "kind_of_order_is_decided_in_this_method": false}, "notes_on_the_results": {"notes": ["At Zn2, a coarser mesh of k-points changes the gradient by 6%.", "At Hf, a coarser mesh of k-points may change the gradient by up to a quarter, or by 0.04 × 10²¹ V/m² where it is small.", "The remaining notes are on the crystal's structure and ground state.", "The magnetic order is undecided, since the lowest states are too close to rank with confidence. DFT often gives a metal weak moments that the real one lacks, so this one's may not be real."]}, "run_times": {"this_property": ["r²SCAN single point with electric field gradients, 2 runs (26 atoms, spin-polarised): 34 s (5×5×5 k-mesh) and 54 s (6×6×6 k-mesh) on 16 vCPUs (AMD EPYC)."]}}